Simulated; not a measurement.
{"formula": "Sc2GeTe4", "space_group": "C2/m", "property": "lattice thermal conductivity", "of": {"temperature_K": 600}, "method": {"name": "the phonons' Boltzmann equation with three-phonon, four-phonon and isotope scattering, and wave-like tunnelling between branches, on forces from r²SCAN+rVV10", "program": "The DFT code, phono3py 4.13 and FourPhonon 1.3, with our own scripts for the force constants", "known_error": "In our tests near 300 K, some in PBEsol, crystals that were too anharmonic for this method or had imaginary modes came out at 0.3 to 4 times the measured value."}, "notes": ["The crystal is taken as perfectly ordered, and any mixing of its elements on one kind of site, as in a solid solution, would usually lower the conductivity, and greatly if their masses differ widely.", "An element's sites are numbered in the order in which the structure lists them.", "Wavevectors q are in the reciprocal axes of the conventional cell.", "The values leave out spin–orbit coupling.", "The remaining notes are on the crystal's structure and ground state.", "With spin–orbit coupling a gap in r²SCAN+rVV10 is usually too narrow, so it needn't be nearer the real one than the gap without."], "caution": "Some of these results are doubtful; see the notes after them.", "values": {"conductivity_W_per_m_K": null}, "structure": {"cell": {"a": 15.418, "b": 4.139, "c": 7.21, "beta": 116.27}, "sites": [["Sc", "4i", 0.2596, 0, 0.2782], ["Ge", "2a", 0, 0, 0], ["Te", "4i", 0.1211, 0, 0.4554], ["Te", "4i", 0.3653, 0, 0.0242]], "relaxed_in": "r²SCAN+rVV10", "starting_structure": "a calculated one from the Alexandria database"}, "ground_state": {"method": "r²SCAN+rVV10", "program": "dft", "energy_above_hull_meV_per_atom": 52, "magnetic_order": "none"}, "notes_on_the_results": {"notes": ["The conductivity isn't settled, since in displacements as large as thermal motion's at 600 K the cubic forces are 31.7% of the harmonic ones, and we trust force constants of the lattice at rest only up to 30%. The fitted force constants give no imaginary phonon.", "Its phonons' widths are on average 10.5% of their frequencies, where we trust this perturbation theory only up to 8%. Without four-phonon scattering, whose calculated rates are unsure once they are so high, the mean width would be 6.3%. The solution itself came to 0.66 W/(m K), as a mean over directions. That and the figures below may be far off, and count as no values. In our tests, crystals that were too anharmonic mostly came out at 0.4 to 0.9 times their measured conductivities, but CuI at 4 times. The force constants were fitted to the forces in 206 randomly displaced supercells, with Born charges found by perturbation theory with r²SCAN.", "By direction, the solution came to 0.60 W/(m K) along a, 0.77 along b and 0.62 along c.", "The heat capacity is 1.39 MJ/(m³ K). In displacements as large as classical thermal motion's, the cubic forces are 32% of the harmonic ones. The strongest bonds set that figure, which says little of a loosely held atom. Over all the modes, most of which carry little heat, the phonons' widths are on average 10.5% of their frequencies, and would be 6.3% without four-phonon scattering. Four-phonon collisions make 21% of the scattering of those that carry the heat.", "Half of the heat is carried by phonons below 36 cm⁻¹, and nine tenths below 123, in a spectrum that reaches 258. Half is carried by free paths of over 5.6 nm, in modes that hold 1.3% of the heat capacity. Half is carried by phonons that are faster than 1.8 km/s, and half by those that live longer than 3.0 ps. These medians follow whichever modes still carry the heat, so more scattering can raise them.", "By frequency, in steps of 25 cm⁻¹ from zero, the shares of the heat are 32, 34, 13, 8, 3, 1, 0, 3 and 3%, with 3% above 225. By branch, counted from the lowest at each wavevector, the first 6 carry 24, 25, 23, 3, 3 and 2%, and the other 15 together 20%.", "These are the 8 modes with the largest shares of the heat on this mesh of 1,530 wavevectors, each with its number of equivalent wavevectors, its frequency, speed and lifetime, and their joint share: branch 3 at q = (0, 1/17, 0), ×2, 18 cm⁻¹, 3.7 km/s, 12 ps, 1.8%; branch 1 at q = (0, 1/17, 0), ×2, 9 cm⁻¹, 1.9 km/s, 43 ps, 1.7%; branch 2 at q = (1/5, 0, −1/9), ×2, 12 cm⁻¹, 2.0 km/s, 35 ps, 1.6%; branch 3 at q = (0, 0, 1/9), ×2, 21 cm⁻¹, 3.6 km/s, 10 ps, 1.6%; branch 1 at q = (1/5, 1/17, 0), ×4, 14 cm⁻¹, 2.0 km/s, 20 ps, 1.4%; branch 3 at q = (0, 1/17, 1/9), ×4, 27 cm⁻¹, 3.5 km/s, 6.0 ps, 1.3%; branch 1 at q = (0, 1/17, 1/9), ×4, 15 cm⁻¹, 2.0 km/s, 17 ps, 1.3%; branch 3 at q = (1/5, 0, −1/9), ×2, 21 cm⁻¹, 3.6 km/s, 8.4 ps, 1.3%. The modes nearest Γ also stand for the longer waves that the mesh misses, so their shares, and those of the lowest frequencies, depend on the mesh. The four-phonon rates are sampled at random, so the lifetime and share of a mode that is scattered mostly that way can be far off.", "It would be 23% higher without four-phonon scattering, the same with one isotope of each element, and the same by relaxation times, which treat every collision as resisting the flow. Tunnelling between modes gives 34% of it, or 0.22 W/(m K), which is left out of the shares of the heat above. Our own correction for the longest sound waves, which phono3py's mesh samples poorly, gives 7% of the conductivity. In grains of 100 nm, whose walls scatter every phonon, it is 0.61 W/(m K), or 92% as much. Of the heat in those grains, tunnelling aside, half is carried below 40 cm⁻¹ and nine tenths below 176, and the lowest three branches carry 68%. With the bulk crystal's tunnelling, the conductivity within such a grain is 0.55 W/(m K) along a, 0.71 along b and 0.56 along c. Tunnelling isn't calculated again for the mean values without four-phonon scattering, with one isotope of each element and in grains, but is held at 0.22 W/(m K).", "By the fitted force constants, the lowest optical mode at Γ is 59 cm⁻¹, moving the atoms mostly along b, with 84% of its kinetic energy on Ge and 12% on Te (12% on Te1); and the lowest mode of the waves that double the cell, at q = (1, 0, 1/2), is 27 cm⁻¹, moving the atoms mostly along b, with 57% of its kinetic energy on Te (34% on Te1 and 23% on Te2), 30% on Ge and 13% on Sc. Under 40 cm⁻¹ the fit can be off by tens of cm⁻¹, and can hide a weak instability.", "At 600 K its phonons are strongly damped. Heat then also shifts their frequencies, which is left out, and can change the value by a third or more.", "A separate calculation of its harmonic spectrum, by frozen waves, found no imaginary mode at its own wavevectors.", "The remaining notes are on the crystal's structure and ground state.", "In r²SCAN+rVV10, a gap as narrow as this crystal's is often half the real one, or less."]}, "run_times": {"this_property": ["Drawing of randomly displaced supercells: 1 s on 4 vCPUs (Intel Xeon).", "r²SCAN+rVV10 single point, 190 runs: from 7 s (21 atoms, 2×2×2 k-mesh) to 2.1 min (35 atoms, 2×2×2 k-mesh) on 4 vCPUs, summing to 85 min.", "r²SCAN+rVV10 single point, 19 runs: from 6 s (28 atoms, 2×2×2 k-mesh) to 28 s (35 atoms, 24 k-points) on 16 vCPUs (AMD EPYC), summing to 3.5 min.", "r²SCAN+rVV10 single point (35 atoms, 24 k-points): 4 s on one H100 GPU.", "r²SCAN DFPT permittivity and Born charges with their ground state (7 atoms, 135 k-points, 525-point k-mesh for the density and further k-points of its own for the field's response): 71 s on 16 vCPUs (AMD EPYC).", "phono3py and FourPhonon, phonon Boltzmann transport with three-phonon scattering and randomly sampled four-phonon processes, after a fit of force constants to given forces (7 atoms, 1,530 three-phonon q-points): 5.9 min on 16 vCPUs (AMD EPYC).", "Together these used 8.5 vCPU-hours and 4 s of an H100."]}}